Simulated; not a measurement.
{"formula": "Fe7P4", "space_group": "P-6m2", "property": "Bader charges", "method": {"name": "r²SCAN, with Bader's analysis of the density", "program": "our DFT code", "known_error": "In our tests on over 100 crystals, our DFT code's and VASP's mean charges of an element differed by 0.01 e in the median, and by about 0.3 e at most, in perchlorates, where our DFT code's match a calculation with all the electrons."}, "notes": ["Sites are numbered by element in the order of the structure's list, and are given only where an element's atoms differ by 0.05 e or more.", "A Bader charge is not an oxidation state: in a salt it's usually smaller, and in an alloy it also counts how the atoms share the space.", "Our own script averages the atoms' charges, and gives any maximum of the density on a bond between two like atoms of a non-metal or metalloid to those atoms.", "Electrons between the atoms, as in an electride, count as an atom's unless the density has a maximum there.", "The remaining notes are on the crystal's structure and ground state.", "r²SCAN puts the magnetic metals Cr, Fe and Co too low in energy beside many of their compounds, so one that has been made can seem unstable, most of all where that element is among its competing phases.", "r²SCAN can give a metal moments that are too large, or that the real one lacks, and can choose the wrong order."], "caution": "The crystal's structure or ground state is in some doubt; see the notes after the results.", "values": {"mean_charges_e": {"Fe": 0.45, "P": -0.79}, "charges_of_unlike_sites_e": {"Fe1": 0.84, "Fe2": 0.52, "Fe3": 0.26, "P1": -0.89, "P2": -0.76}, "mean_basin_volumes_Å3": {"Fe": 10.0, "P": 14.3}}, "structure": {"cell": {"a": 6.58, "c": 3.395}, "sites": [["Fe", "1a", 0, 0, 0], ["Fe", "3j", 0.5408, 0.4592, 0], ["Fe", "3k", 0.1997, 0.8003, 0.5], ["P", "1c", "1/3", "2/3", 0], ["P", "3k", 0.8246, 0.1754, 0.5]], "relaxed_in": "r²SCAN", "starting_structure": "a calculated one from the Alexandria database"}, "ground_state": {"method": "r²SCAN", "program": "our DFT code", "energy_above_hull_meV_per_atom": 98, "magnetic_order": "antiferromagnetic"}, "notes_on_the_results": {"notes": ["The remaining notes are on the crystal's structure and ground state.", "In its magnetic order, a distortion shifts atoms by up to 0.08 Å, which is averaged out in the structure that is given."]}, "run_times": {"this_property": ["Our DFT code, r²SCAN single point with Bader charges (22 atoms, 486 k-points, spin-polarised): 56 s on 16 vCPUs (AMD EPYC)."]}}